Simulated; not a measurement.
{"formula": "MnSiO3", "space_group": "P2_1/c", "property": "the elastic constants, and the bulk, shear and Young's moduli", "method": {"name": "small strains, starting from the crystal as relaxed in PBE+U (U = 3.9 eV on Mn)", "program": "our DFT code", "run_in": "PBE+U", "as_run": ["Our DFT code strained the relaxed crystal, in PBE+U."], "in_general": "The cell is strained slightly along each independent direction, its atoms are relaxed, and the elastic constants are read from the stresses, in the ground state's own method and magnetic order. The moduli are Hill's means for a dense polycrystal at 0 K. They say how a perfect crystal gives at first, and nothing of when it yields or breaks. Our DFT code, VASP or ABINIT gives the forces and stresses, and our own scripts fit the constants to them. Outside our DFT code they also relax the atoms, and they correct VASP's stress for its cutoff."}, "notes": ["Our DFT code strained the relaxed crystal, in PBE+U."], "caution": "Some of these results are doubtful; see the notes after them.", "structure": {"cell": {"a": 9.711, "b": 9.41, "c": 5.434, "beta": 101.73}, "sites": [["Mn", "4e", 0.2507, 0.0076, 0.4911], ["Mn", "4e", 0.2491, 0.6452, 0.4912], ["Si", "4e", 0.0469, 0.1652, 0.7825], ["Si", "4e", 0.4547, 0.1645, 0.2381], ["O", "4e", 0.098, 0.2268, 0.0739], ["O", "4e", 0.1255, 0.659, 0.7796], ["O", "4e", 0.1274, 0.0166, 0.7589], ["O", "4e", 0.3733, 0.6614, 0.2038], ["O", "4e", 0.3776, 0.0113, 0.2242], ["O", "4e", 0.399, 0.2454, 0.4739]], "relaxed_in": "PBE+U (U = 3.9 eV on Mn)", "starting_structure": "a measured one from the Crystallography Open Database"}, "values": {"bulk_modulus_in_GPa": null, "shear_modulus_in_GPa": null, "Young's_modulus_in_GPa": null}, "notes_on_the_results": {"notes": ["Stiffness: a strain of about 1% moves atoms by up to 0.20 Å, too far for the stresses to be taken as linear in it, so there are no reliable elastic constants. The crystal is very soft along that motion, or unstable. Atoms of the site O1 move furthest, one of them roughly along [01−1], under the strain ε₃ = +1% (x along a and y in the plane of a and b).", "A linear fit to the stresses all the same gives, in GPa, C₁₁ = 172, C₁₂ = 69.9, C₁₃ = 56.0, C₂₂ = 98.9, C₂₃ = 37.1, C₃₃ = 110, C₄₄ = 50.1, C₅₅ = 53.3, C₆₆ = 47.1, C₁₅ = −28.7, C₂₅ = −11.8, C₃₅ = −45.3, C₄₆ = −8.6 (atoms relaxed under strains of about 1%, x along a and y in the plane of a and b). Hill's mean of those gives a bulk modulus of 65.9 GPa and a shear modulus of 40.3 GPa. These numbers may be far off, and don't count as results."]}, "run_times": {"this_calculation": ["Our DFT code, PBE+U relaxation in a fixed cell for the elastic constants, 9 runs (40 atoms, 45 k-points, spin-polarised): from 36 s (2 steps) to 4.1 min (15 steps) on 16 vCPUs, summing to 19 min."]}}